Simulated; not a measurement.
{"formula": "Rb3PbMg2F9", "space_group": "P-3m1", "property": "effective masses", "method": {"name": "r²SCAN without spin–orbit coupling or phonons, as the bare bands' conductivity masses, averaged over each edge's carriers at 300 K", "program": "The DFT code and BoltzTraP2 26.3.1"}, "notes": ["A carrier's mass is the harmonic mean over directions.", "The distance to the next band is the least at one k-point, among the states within 0.1 eV of the edge.", "Spin–orbit coupling on its heavy atoms can change the masses markedly.", "Values are capped at 50 mₑ. A heavier mass is only rough, and the interpolation's noise can make it far too light.", "The remaining notes are on the crystal's structure and ground state.", "Without spin–orbit coupling, the gap in r²SCAN of a halide of Tl or Pb is typically about 10% too narrow.", "With spin–orbit coupling a gap in r²SCAN is usually too narrow, so it needn't be nearer the real one than the gap without."], "caution": "Some of these results are doubtful; see the notes after them.", "structure": {"cell": {"a": 6.004, "c": 7.554}, "sites": [["Rb", "1a", 0, 0, 0], ["Rb", "2d", "1/3", "2/3", 0.3214], ["Pb", "1b", 0, 0, 0.5], ["Mg", "2d", "1/3", "2/3", 0.8545], ["F", "3e", 0.5, 0, 0], ["F", "6i", 0.1807, 0.8193, 0.6976]], "relaxed_in": "r²SCAN", "starting_structure": "a calculated one from the Alexandria database"}, "values": {"electron_mass_mₑ": 3.6, "electron_masses_by_direction_mₑ": {"in the ab plane": 2.9, "along c": 7.8}, "electron_density_of_states_mass_mₑ": 9.5, "effective_density_of_conduction_states_at_300_K_per_cm3": 7.4e+20, "conduction_bottom_at": "M", "distance_to_the_next_conduction_band_eV": 0.28, "hole_mass_mₑ": 5.4, "hole_masses_by_direction_mₑ": {"in the ab plane": 3.6, "along c": "over 50"}, "hole_density_of_states_mass_mₑ": 10, "effective_density_of_valence_states_at_300_K_per_cm3": 8e+20, "valence_top_at": "K", "distance_to_the_next_valence_band_eV": 1.52}, "ground_state": {"method": "r²SCAN", "program": "dft", "energy_above_hull_meV_per_atom": 22, "magnetic_order": "none"}, "notes_on_the_results": {"notes": ["Holes, whose edge lies at K: 3.60 mₑ in the ab plane and 240 along c, with a harmonic mean of 5.37. Their density-of-states mass, with all bands and valleys, is 10.1 mₑ. At the edge's own wavevector, the next band lies 1.74 eV lower. Among the states within 0.1 eV of the edge, that vertical distance falls to about 1.52 eV.", "With spin–orbit coupling the conduction bottom is at A, so the electrons' masses may differ from these."], "on_the_method": {"known_error": "We have no test on bands as narrow as its electrons' and holes', whose masses depend strongly on the functional, and whose real carriers often hop as small polarons."}}, "run_times": {"this_property": ["r²SCAN single point with band energies, 2 runs (15 atoms, 36 k-points): 4 s (bands at 1 k-point) and 7 s (bands at 38 k-points) on 4 vCPUs (AMD EPYC).", "r²SCAN single point with band energies, 4 runs (15 atoms, 36 k-points): from 7 s (bands at 192 k-points) to 25 s (bands at 320 k-points) on 16 vCPUs, summing to 67 s.", "BoltzTraP2, band interpolation and Boltzmann transport (15 atoms, 4 bands, 423 irreducible k-points): 5 s on 4 vCPUs (AMD EPYC).", "Together these used 19 vCPU-minutes."]}}